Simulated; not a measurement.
{"material": "amorphous Zn₂₈Ga₂₇In₂₃Sn₂₂ oxide", "nominal_atomic_percent": {"Ga": 10.93, "In": 9.31, "O": 59.51, "Sn": 8.91, "Zn": 11.34}, "how_its_cells_were_made": "The learned potential PET-MAD-S 1.6 cooled 6 melts of about 99 atoms (starting temperature 3400 to 3800 K) at 76 to 240 K/ps, with its pressure corrected to DFT's, to 45% of their starting temperature, and then to 300 K in a few ps. VASP, in r²SCAN+rVV10 without spin, then relaxed each glass's atoms and volume at 0 K. Springs kept the hot anions from pairing. So fast a quench leaves more disorder than a real glass has, and the composition may really crystallise or unmix.", "cell": "Number 3 of 6. One cell's values scatter about the glass's.", "atoms_in_the_cell": {"Ga": 11, "In": 9, "O": 60, "Sn": 9, "Zn": 12}, "structure": {"method": "A learned potential's quench, last relaxed in r²SCAN+rVV10 by our DFT code.", "cubic_cell_side_angstrom": 10.798, "positions_angstrom": {"Ga": [[5.35, 7.03, 9.96], [3.68, 8.73, 7.72], [1.98, 7.29, 6.06], [4.09, 0.46, 3.32], [1.2, 0.07, 6.27], [3.91, 1.31, 6.84], [0.64, 0.1, 0.59], [6.67, 8.92, 7.25], [4.47, 8.63, 4.54], [10.17, 6.31, 0.07], [8.62, 7.08, 8.75]], "In": [[10.74, 3.51, 1.48], [0.08, 4.42, 5.71], [8.14, 4.05, 4.02], [0.77, 2.55, 8.72], [1.04, 9.15, 3.72], [7.76, 9.32, 3.95], [7.34, 1.56, 1.39], [6.66, 0.91, 8.98], [6.47, 6.81, 2.02]], "O": [[6.53, 5.03, 3.15], [7.99, 2.09, 7.89], [8.84, 2.78, 2.44], [5.06, 5.31, 6.47], [4.97, 8.8, 6.42], [5.06, 8.03, 0.9], [8.49, 6.01, 7.08], [3.23, 7.09, 4.73], [2.88, 7.07, 7.63], [6.46, 5.91, 0.18], [10.16, 2.99, 10.25], [0.3, 1.43, 1.89], [10.16, 3.51, 7.5], [0.04, 9.41, 1.71], [8.29, 0.49, 4.95], [2.93, 10.5, 7.54], [6.98, 10.42, 0.3], [1.99, 4.2, 8.81], [4.3, 1.66, 4.93], [9.84, 8.35, 4.23], [6.9, 3.13, 5.42], [6.71, 7.43, 8.53], [4.24, 0.46, 1.46], [4.71, 0.57, 9.67], [0.42, 0.22, 4.5], [8.04, 8.17, 2.2], [4.74, 3.27, 0.79], [1.41, 9.05, 5.88], [5.73, 10.27, 4.06], [2.81, 1.85, 2.92], [0.42, 6.43, 6.08], [9.77, 2.72, 4.93], [4.21, 5.56, 9.5], [9.33, 5.64, 4.54], [9.73, 8.25, 7.77], [7.63, 10.03, 8.3], [1.83, 1.48, 10.32], [2.09, 1.75, 6.17], [2.32, 4.46, 6.02], [1.27, 7.24, 2.72], [1.06, 4.08, 3.75], [1.97, 3.94, 1.02], [3.16, 9.72, 3.75], [9.25, 5.5, 9.53], [4.31, 2.93, 7.71], [7.24, 2.53, 10.39], [9.86, 5.43, 1.63], [9.88, 10.64, 10.35], [5.74, 0.79, 6.88], [6.81, 4.4, 8.59], [10.78, 0.65, 7.58], [9.12, 7.83, 10.48], [5.73, 7.5, 3.85], [4.53, 8.67, 9.34], [6.11, 1.93, 3.01], [2.15, 9.79, 0.13], [1.13, 6.67, 10.59], [3.82, 4.49, 3.63], [8.56, 0.03, 2.39], [7.64, 8.38, 5.79]], "Sn": [[3.47, 4.86, 7.66], [9.43, 7.36, 5.95], [4.97, 9.88, 0.22], [9.82, 1.23, 3.52], [2.66, 3.05, 4.56], [3.08, 2.26, 0.96], [6.39, 1.24, 4.96], [8.66, 3.63, 9.06], [8.86, 9.44, 0.85]], "Zn": [[2.26, 5.73, 3.36], [6.17, 3.24, 7.17], [4.98, 5.81, 4.6], [6.64, 5.88, 7.24], [2.38, 5.24, 10.41], [1.51, 8.15, 0.9], [2.8, 0.03, 9.42], [5.8, 4.19, 10.27], [9.63, 10.05, 8.47], [5.28, 3.68, 2.6], [9.31, 1.73, 6.56], [10.11, 6.71, 3.06]]}}, "density": {"method": "The volume that VASP's r²SCAN+rVV10 gave after the learned potential's quench.", "known_error": "It was 4% from the measured density (root mean square) in 45 oxide glasses and dense films.", "g_per_cm3": 6.08}, "thermal_conductivity": {"method": "Calculated by the harmonic theory of Allen and Feldman, in r²SCAN+rVV10 without spin, by our plane-wave PAW DFT code. That relaxed the cell's atoms again at its volume, to 0.003 eV/Å, and found its force constants by perturbation theory, at 500 eV and Γ. They were interpolated to 4×4×4 wavevectors, with the long-ranged forces of the Born charges. A mode's diffusivity sums its couplings to the others by the heat flux, and we gave that sum's delta function a Gaussian's standard deviation of 1 meV, which is four spacings of the lower half of the modes. The modes have Bose–Einstein statistics, and the structure is frozen at every temperature. Anharmonicity, the long free paths of sound waves, any electrons' heat and a film's interfaces are left out.", "known_error": "It usually reads low, and it failed its check on films. For about 55 bulk oxide glasses at room temperature, it gave a median 0.8 of the measured value, and 0.65 to 1.1 for eight in ten. About a quarter of those were measured as diffusivities, which we multiplied by our own heat capacities. For 19 oxide and nitride films the median was 0.8 too, but that range was 0.5 to 1.6, and it predicted the changes between one laboratory's films no better than assuming none. In–Zn and In–Ga–Zn oxides read 0.45 to 0.75, and no oxide of Hf or Zr could be checked. Other temperatures are nearly unchecked, and the cold values can be much lower still, as Si₃N₄'s was at 100 K.", "at_300_k_w_per_m_k": 0.825, "along_x_y_and_z_at_300_k_w_per_m_k": [0.764, 0.875, 0.836], "by_temperature_w_per_m_k": {"100 K": 0.464, "150 K": 0.61, "200 K": 0.709, "250 K": 0.777, "300 K": 0.825, "400 K": 0.883, "500 K": 0.915, "600 K": 0.934}}, "dielectric_response": {"method": "Perturbation theory in r²SCAN+rVV10 by our DFT code, on a shifted 2×2×2 mesh, with the ions' part from the harmonic modes at Γ. One soft mode can dominate that part in a cell.", "known_error": "These weren't themselves checked against measurements. In 356 oxide cells both constants were a median 2% above those of a method in VASP, whose static constant erred by about 25% against measured oxides. That one was 1.6 to 1.8 times too high for five of nine films with much La or Zr, and only 0.4 to 0.6 of the four highest measured constants, those of Nb₂O₅, SrTa₂O₆, LaLuO₃ and a bismuth borate.", "electronic_dielectric_constant": 4.13, "static_dielectric_constant": 15.7, "mean_born_charges_e": {"Ga": 2.98, "In": 3.31, "O": -2.07, "Sn": 4.01, "Zn": 2.12}}, "notes_on_the_results": {"remarks": ["1 of the 6 melts showed Bragg peaks at first, and ended amorphous only when cooled again, faster."]}, "run_times": ["r²SCAN+rVV10 relaxation, perturbation theory with a field and Allen–Feldman sums in our DFT code (101 atoms): 883 s on 16 vCPUs (AMD EPYC)."]}